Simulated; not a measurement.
{"material": "amorphous Al₁O₁.₂₉N₀.₁₄ on AlGaAs₂", "family": "amorphous insulators on silicon, germanium and other cubic channels", "design": {"channel": "AlGaAs2", "host": "Al", "guest": null, "share": 0.4, "nitrogen": 0.1}, "what": "one periodic stack of amorphous Al₁O₁.₂₉N₀.₁₄ and AlGaAs₂(001), with two interfaces", "formula": "Al90Ga24As40N10O96", "method": "A stack is periodic, with two abrupt interfaces on AlGaAs₂(001), and has no native oxide, interlayer, hydrogen or fixed charge. Both of the channel's faces end in Al and Ga. The insulator has just enough extra anions to take the electrons of the faces' cut bonds. The channel is an unstrained, ordered cell of eight atoms, and not a random alloy. The insulator was melted and quenched between the faces by the learned potential PET-MAD, with every mass set to 25 u, under restraints that keep the channel whole, its back bonds free of anions, the anions apart and the film unpolarised. Then r²SCAN relaxed it for up to about eight steps at one k-point, with the channel's inner planes held, and lined up the two sides by the potentials at their atoms. The insulator's edges are medians over 6 cells of the glass alone, which PET-MAD quenched and r²SCAN relaxed. They are from PBE0 with 1/ε∞ of exact exchange, in one snapshot of PET-MAD's zero-point and 300 K vibrations. The channel's edges are HSE06's at r²SCAN's lattice, with the valence edge raised as spin–orbit coupling raises r²SCAN's. The code is our DFT code, but for the channel's lattice and spin–orbit shift and the glass's ε∞, which are VASP's.", "check_against_measurements": {"summary": "This method failed its check, against internal photoemission from one group on 12 channels and photoemission from seven groups on silicon. Between channels, a change in the insulator's conduction edge over the channel's valence edge was 0.68 eV off (root mean square), where 0.5 was allowed and predicting no change gives 0.70. A change of insulator was 0.69 eV off for electrons, against 0.64, and 0.87 for holes, against 0.92. Without silica, both were about twice as far off as predicting no change. Against internal photoemission, the conduction edges of insulators other than silica lay 0.5 eV too low on silicon, on average, and 0.5 eV too high on germanium. Barriers for holes were 0.7 eV too high on average, and Al₂O₃'s and HfO₂'s on silicon 0.9 to 2.3 eV too high. Nine of the alloy channels weren't compared, SiGe among them. The channel's gap, which the barrier for electrons subtracts, is unchecked, as are the density, the permittivity and the bonds.", "properties": {}}, "caveats": ["The potential feels no long-range field, and it sets where the ions near the interface end up, and so the interface's dipole. Melting eight pairs again in r²SCAN moved their mean barriers by up to 0.7 eV, and the standard errors leave that out.", "A stack has a gap if r²SCAN gives it over 0.3 eV at its one k-point. The others are averaged in, and the mean is unsound if they are the majority.", "By our own rule, a cell is partly crystallised if its cations' strongest Bragg peak is over half a perfect crystal's. Glassy ones have 0.15 to 0.4 of it, and some lie between.", "The hybrid's gaps of these glasses can miss those of real films by about 2 eV either way. Silica's is 9.9 eV against a measured 8.9 (Afanas'ev and Stesmans, 2000)."], "this_stack": {"electron_barrier_ev": 1.196, "hole_barrier_ev": 3.549, "r2scan_gap_at_one_k_point_ev": 2.048}, "mean_of_all_stacks": {"electron_barrier_ev": 1.257, "hole_barrier_ev": 3.487, "percent_with_a_gap": 100.0}, "partly_crystallised": false, "strongest_bragg_peak_of_the_cations": 0.202, "mean_atom_of_the_channel_faces": {"bonds_to_insulator_anions": 2.0, "bonds_to_insulator_cations": 0.5, "bonds_along_the_face": 0.0, "share_with_under_four_bonds": 0.062}, "largest_force_left_ev_angstrom": 0.339, "quench_ps": 13.8, "structure_from_learned_potential": {"lattice_angstrom": [[11.347, 0.0, 0.0], [0.0, 11.347, 0.0], [0.0, 0.0, 31.708]], "sites_fractional": [["Al", 0.0396, 0.0453, 0.4658], ["Ga", 0.2505, 0.2527, 0.4409], ["Al", 0.9739, 0.4831, 0.4509], ["Ga", 0.2729, 0.7699, 0.4348], ["Al", 0.5174, 0.0248, 0.4463], ["Ga", 0.7234, 0.2418, 0.4498], ["Al", 0.525, 0.5279, 0.4443], ["Ga", 0.7428, 0.7358, 0.4453], ["As", 0.1198, 0.3835, 0.4038], ["As", 0.3806, 0.128, 0.4001], ["As", 0.1192, 0.8914, 0.4079], ["As", 0.3801, 0.6227, 0.3976], ["As", 0.6173, 0.373, 0.4018], ["As", 0.8815, 0.1251, 0.4119], ["As", 0.6241, 0.8768, 0.4044], ["As", 0.8823, 0.6267, 0.4014], ["Al", 0.9958, 0.2494, 0.3607], ["Ga", 0.2491, 0.0004, 0.3581], ["Al", 0.0039, 0.755, 0.3592], ["Ga", 0.2465, 0.4981, 0.3568], ["Al", 0.5011, 0.2517, 0.3557], ["Ga", 0.7575, 0.0021, 0.3616], ["Al", 0.5048, 0.7549, 0.3564], ["Ga", 0.7525, 0.5009, 0.359], ["As", 0.1246, 0.125, 0.3131], ["As", 0.3754, 0.375, 0.3131], ["As", 0.1246, 0.625, 0.3131], ["As", 0.3754, 0.875, 0.3131], ["As", 0.6246, 0.125, 0.3131], ["As", 0.8754, 0.375, 0.3131], ["As", 0.6246, 0.625, 0.3131], ["As", 0.8754, 0.875, 0.3131], ["Al", 0.0, 0.0, 0.2684], ["Ga", 0.25, 0.25, 0.2684], ["Al", 0.0, 0.5, 0.2684], ["Ga", 0.25, 0.75, 0.2684], ["Al", 0.5, 0.0, 0.2684], ["Ga", 0.75, 0.25, 0.2684], ["Al", 0.5, 0.5, 0.2684], ["Ga", 0.75, 0.75, 0.2684], ["As", 0.1246, 0.375, 0.2237], ["As", 0.3754, 0.125, 0.2237], ["As", 0.1246, 0.875, 0.2237], ["As", 0.3754, 0.625, 0.2237], ["As", 0.6246, 0.375, 0.2237], ["As", 0.8754, 0.125, 0.2237], ["As", 0.6246, 0.875, 0.2237], ["As", 0.8754, 0.625, 0.2237], ["Al", 0.0, 0.25, 0.1789], ["Ga", 0.25, 0.0, 0.1789], ["Al", 0.0, 0.75, 0.1789], ["Ga", 0.25, 0.5, 0.1789], ["Al", 0.5, 0.25, 0.1789], ["Ga", 0.75, 0.0, 0.1789], ["Al", 0.5, 0.75, 0.1789], ["Ga", 0.75, 0.5, 0.1789], ["As", 0.1246, 0.125, 0.1342], ["As", 0.3754, 0.375, 0.1342], ["As", 0.1246, 0.625, 0.1342], ["As", 0.3754, 0.875, 0.1342], ["As", 0.6246, 0.125, 0.1342], ["As", 0.8754, 0.375, 0.1342], ["As", 0.6246, 0.625, 0.1342], ["As", 0.8754, 0.875, 0.1342], ["Al", 0.9957, 0.0078, 0.0883], ["Ga", 0.2477, 0.2501, 0.0887], ["Al", 0.0006, 0.5015, 0.0885], ["Ga", 0.2462, 0.7568, 0.0886], ["Al", 0.4932, 0.0032, 0.0888], ["Ga", 0.7501, 0.2488, 0.089], ["Al", 0.4999, 0.5058, 0.0884], ["Ga", 0.7501, 0.7474, 0.0904], ["As", 0.1257, 0.376, 0.0426], ["As", 0.3623, 0.1234, 0.0411], ["As", 0.1219, 0.885, 0.0432], ["As", 0.3822, 0.6455, 0.0447], ["As", 0.6196, 0.3718, 0.0441], ["As", 0.8867, 0.1458, 0.0432], ["As", 0.6205, 0.8726, 0.048], ["As", 0.8794, 0.6317, 0.0445], ["Al", 0.0189, 0.283, 0.9822], ["Ga", 0.2055, 0.0335, 0.992], ["Al", 0.9881, 0.7731, 0.9979], ["Ga", 0.2769, 0.4908, 0.0089], ["Al", 0.4784, 0.2591, 0.9986], ["Ga", 0.7691, 0.9907, 0.0152], ["Al", 0.4952, 0.7792, 0.9933], ["Ga", 0.7771, 0.4756, 0.0078], ["O", 0.2076, 0.9082, 0.6871], ["O", 0.0697, 0.708, 0.9589], ["N", 0.4764, 0.5288, 0.4989], ["O", 0.7887, 0.713, 0.6572], ["Al", 0.807, 0.9843, 0.7299], ["O", 0.3417, 0.7903, 0.4852], ["O", 0.6448, 0.2323, 0.6912], ["O", 0.9027, 0.5468, 0.8861], ["Al", 0.3542, 0.4459, 0.5217], ["Al", 0.1893, 0.2333, 0.5215], ["Al", 0.3441, 0.9068, 0.5307], ["O", 0.951, 0.9819, 0.8105], ["Al", 0.6408, 0.3152, 0.9024], ["O", 0.2213, 0.9891, 0.9316], ["Al", 0.1178, 0.6067, 0.5318], ["O", 0.5807, 0.5764, 0.659], ["N", 0.5025, 0.0281, 0.8045], ["Al", 0.4089, 0.2557, 0.6814], ["O", 0.2684, 0.5799, 0.521], ["Al", 0.3208, 0.5349, 0.6714], ["Al", 0.8024, 0.5011, 0.7494], ["O", 0.3262, 0.6605, 0.7072], ["Al", 0.7373, 0.2648, 0.7345], ["Al", 0.8969, 0.8004, 0.6257], ["O", 0.4544, 0.5015, 0.745], ["Al", 0.7497, 0.4278, 0.5961], ["Al", 0.3542, 0.905, 0.913], ["O", 0.9887, 0.6787, 0.6431], ["O", 0.2815, 0.3687, 0.8906], ["Al", 0.5466, 0.9289, 0.6008], ["O", 0.8638, 0.3789, 0.4639], ["Al", 0.0546, 0.4626, 0.7067], ["Al", 0.8714, 0.7337, 0.7899], ["O", 0.446, 0.907, 0.965], ["Al", 0.5485, 0.0258, 0.9475], ["Al", 0.9079, 0.3096, 0.6453], ["Al", 0.1287, 0.2434, 0.6537], ["Al", 0.8004, 0.137, 0.8854], ["O", 0.1637, 0.5183, 0.6693], ["Al", 0.6389, 0.7194, 0.6522], ["O", 0.8941, 0.3785, 0.9849], ["O", 0.3983, 0.5712, 0.8579], ["Al", 0.1287, 0.3512, 0.792], ["O", 0.9984, 0.6368, 0.8044], ["Al", 0.6558, 0.7663, 0.752], ["Al", 0.8949, 0.6918, 0.5265], ["O", 0.3779, 0.5944, 0.6227], ["O", 0.7016, 0.9977, 0.9565], ["Al", 0.5565, 0.4762, 0.7007], ["N", 0.0147, 0.3169, 0.6907], ["O", 0.8281, 0.3685, 0.7759], ["O", 0.4332, 0.406, 0.5704], ["O", 0.0703, 0.3251, 0.5213], ["O", 0.6096, 0.7876, 0.6045], ["O", 0.6465, 0.2278, 0.7791], ["O", 0.6504, 0.62, 0.8789], ["O", 0.7514, 0.5089, 0.9487], ["Al", 0.9107, 0.0454, 0.6434], ["O", 0.9204, 0.5448, 0.7152], ["Al", 0.9379, 0.129, 0.7978], ["Al", 0.0569, 0.9068, 0.5504], ["Al", 0.6156, 0.5696, 0.9327], ["O", 0.3765, 0.368, 0.9824], ["Al", 0.3964, 0.6492, 0.7595], ["Al", 0.8081, 0.4135, 0.5127], ["N", 0.8357, 0.4493, 0.6414], ["O", 0.6432, 0.9589, 0.5534], ["O", 0.4458, 0.2456, 0.7377], ["Al", 0.7988, 0.6732, 0.8841], ["O", 0.4231, 0.8647, 0.6428], ["O", 0.2074, 0.7318, 0.6357], ["Al", 0.5544, 0.0614, 0.5253], ["O", 0.1601, 0.1429, 0.4743], ["O", 0.6106, 0.8043, 0.6982], ["Al", 0.3427, 0.429, 0.8447], ["Al", 0.5788, 0.0483, 0.8542], ["O", 0.1559, 0.6302, 0.8746], ["O", 0.5502, 0.6688, 0.9638], ["O", 0.6498, 0.3041, 0.602], ["Al", 0.3738, 0.1369, 0.5911], ["O", 0.8893, 0.8919, 0.9888], ["O", 0.8015, 0.7762, 0.9224], ["O", 0.4658, 0.1879, 0.6358], ["O", 0.2645, 0.0572, 0.6325], ["O", 0.6896, 0.402, 0.8536], ["O", 0.1183, 0.4735, 0.7569], ["O", 0.6351, 0.1836, 0.8736], ["O", 0.8471, 0.7735, 0.8424], ["Al", 0.5642, 0.3225, 0.5545], ["Al", 0.4269, 0.3627, 0.7728], ["O", 0.5753, 0.7226, 0.5263], ["Al", 0.0291, 0.5584, 0.8543], ["Al", 0.0807, 0.071, 0.915], ["Al", 0.5764, 0.9571, 0.6902], ["O", 0.4463, 0.9867, 0.4939], ["Al", 0.4503, 0.8802, 0.8057], ["O", 0.4369, 0.4168, 0.6684], ["Al", 0.3425, 0.9748, 0.6708], ["Al", 0.562, 0.4995, 0.8581], ["O", 0.427, 0.9938, 0.5729], ["N", 0.0015, 0.9345, 0.6106], ["O", 0.0636, 0.2169, 0.7754], ["Al", 0.6291, 0.5779, 0.5178], ["Al", 0.3519, 0.748, 0.6141], ["N", 0.5287, 0.4356, 0.9133], ["Al", 0.5429, 0.1137, 0.7581], ["O", 0.2835, 0.3609, 0.7982], ["O", 0.2538, 0.2047, 0.5687], ["Al", 0.0034, 0.1886, 0.7228], ["O", 0.3503, 0.8433, 0.845], ["O", 0.6277, 0.5168, 0.5773], ["O", 0.443, 0.0241, 0.7077], ["O", 0.5006, 0.1854, 0.5505], ["O", 0.0433, 0.7484, 0.5402], ["Al", 0.87, 0.9305, 0.8531], ["O", 0.8637, 0.3732, 0.5616], ["O", 0.1166, 0.1727, 0.8762], ["N", 0.0883, 0.523, 0.5786], ["O", 0.269, 0.6506, 0.7948], ["O", 0.8311, 0.7677, 0.5747], ["Al", 0.3733, 0.4329, 0.932], ["N", 0.8643, 0.1341, 0.7426], ["O", 0.2671, 0.5395, 0.9507], ["O", 0.8532, 0.2026, 0.8365], ["O", 0.0325, 0.3598, 0.9283], ["O", 0.2583, 0.2683, 0.6784], ["O", 0.0065, 0.579, 0.4928], ["O", 0.6532, 0.6038, 0.4581], ["Al", 0.199, 0.7543, 0.6928], ["Al", 0.3011, 0.6973, 0.8563], ["Al", 0.4993, 0.4993, 0.6113], ["O", 0.3031, 0.756, 0.9129], ["O", 0.7931, 0.2811, 0.9156], ["O", 0.0517, 0.1002, 0.6719], ["O", 0.0357, 0.2807, 0.6113], ["Al", 0.1313, 0.9809, 0.6432], ["Al", 0.0231, 0.3817, 0.5682], ["Al", 0.1273, 0.6282, 0.7719], ["Al", 0.7407, 0.2992, 0.8172], ["O", 0.8505, 0.9424, 0.6777], ["O", 0.5364, 0.1776, 0.9575], ["Al", 0.6938, 0.8097, 0.548], ["O", 0.6175, 0.0182, 0.6402], ["O", 0.4844, 0.3977, 0.8224], ["O", 0.3015, 0.3215, 0.493], ["O", 0.7932, 0.7863, 0.4981], ["O", 0.8247, 0.1739, 0.6379], ["O", 0.6541, 0.0178, 0.7321], ["Al", 0.8735, 0.5867, 0.6632], ["O", 0.6863, 0.433, 0.7228], ["N", 0.5077, 0.7553, 0.7756], ["Al", 0.1885, 0.6631, 0.9307], ["O", 0.7289, 0.9959, 0.8601], ["O", 0.4871, 0.9935, 0.8963], ["Al", 0.6422, 0.1818, 0.6397], ["O", 0.9854, 0.9839, 0.5102], ["O", 0.6215, 0.1162, 0.4743], ["O", 0.0876, 0.1438, 0.9671], ["O", 0.6647, 0.3526, 0.5119], ["Al", 0.1121, 0.6066, 0.6237], ["Al", 0.1281, 0.3187, 0.8875], ["Al", 0.876, 0.4167, 0.9287], ["N", 0.9217, 0.0148, 0.9032], ["O", 0.7895, 0.5661, 0.524], ["Al", 0.8289, 0.9164, 0.9383], ["O", 0.3723, 0.7691, 0.5613], ["O", 0.7971, 0.8463, 0.7591], ["O", 0.7544, 0.6383, 0.7695], ["Al", 0.4106, 0.6773, 0.5168], ["O", 0.0977, 0.7172, 0.73], ["O", 0.0823, 0.4104, 0.8419], ["O", 0.2037, 0.9414, 0.5455]]}, "structure_after_r2scan": {"lattice_angstrom": [[11.347, 0.0, 0.0], [0.0, 11.347, 0.0], [0.0, 0.0, 31.708]], "sites_fractional": [["Al", 0.0381, 0.0292, 0.4656], ["Ga", 0.2474, 0.2392, 0.4401], ["Al", 0.9771, 0.4768, 0.4488], ["Ga", 0.2705, 0.7607, 0.436], ["Al", 0.51, 0.0094, 0.4463], ["Ga", 0.7119, 0.2257, 0.4531], ["Al", 0.5217, 0.5183, 0.4421], ["Ga", 0.7415, 0.7284, 0.4438], ["As", 0.1225, 0.3759, 0.4033], ["As", 0.3803, 0.1205, 0.3999], ["As", 0.1194, 0.8841, 0.4079], ["As", 0.3771, 0.6178, 0.3973], ["As", 0.6195, 0.3631, 0.4024], ["As", 0.8781, 0.1193, 0.4139], ["As", 0.6235, 0.8704, 0.4038], ["As", 0.8832, 0.6215, 0.401], ["Al", 0.9918, 0.245, 0.3614], ["Ga", 0.2473, 0.9966, 0.3577], ["Al", 0.0026, 0.7523, 0.3586], ["Ga", 0.2442, 0.4944, 0.3561], ["Al", 0.499, 0.2485, 0.3558], ["Ga", 0.7564, 0.001, 0.3619], ["Al", 0.5021, 0.7518, 0.3563], ["Ga", 0.7503, 0.4966, 0.359], ["As", 0.1246, 0.125, 0.3131], ["As", 0.3754, 0.375, 0.3131], ["As", 0.1246, 0.625, 0.3131], ["As", 0.3754, 0.875, 0.3131], ["As", 0.6246, 0.125, 0.3131], ["As", 0.8754, 0.375, 0.3131], ["As", 0.6246, 0.625, 0.3131], ["As", 0.8754, 0.875, 0.3131], ["Al", 0.0, 0.0, 0.2684], ["Ga", 0.25, 0.25, 0.2684], ["Al", 0.0, 0.5, 0.2684], ["Ga", 0.25, 0.75, 0.2684], ["Al", 0.5, 0.0, 0.2684], ["Ga", 0.75, 0.25, 0.2684], ["Al", 0.5, 0.5, 0.2684], ["Ga", 0.75, 0.75, 0.2684], ["As", 0.1246, 0.375, 0.2237], ["As", 0.3754, 0.125, 0.2237], ["As", 0.1246, 0.875, 0.2237], ["As", 0.3754, 0.625, 0.2237], ["As", 0.6246, 0.375, 0.2237], ["As", 0.8754, 0.125, 0.2237], ["As", 0.6246, 0.875, 0.2237], ["As", 0.8754, 0.625, 0.2237], ["Al", 0.0, 0.25, 0.1789], ["Ga", 0.25, 0.0, 0.1789], ["Al", 0.0, 0.75, 0.1789], ["Ga", 0.25, 0.5, 0.1789], ["Al", 0.5, 0.25, 0.1789], ["Ga", 0.75, 0.0, 0.1789], ["Al", 0.5, 0.75, 0.1789], ["Ga", 0.75, 0.5, 0.1789], ["As", 0.1246, 0.125, 0.1342], ["As", 0.3754, 0.375, 0.1342], ["As", 0.1246, 0.625, 0.1342], ["As", 0.3754, 0.875, 0.1342], ["As", 0.6246, 0.125, 0.1342], ["As", 0.8754, 0.375, 0.1342], ["As", 0.6246, 0.625, 0.1342], ["As", 0.8754, 0.875, 0.1342], ["Al", 0.9949, 0.0074, 0.089], ["Ga", 0.2492, 0.2505, 0.0886], ["Al", 0.0025, 0.5, 0.0884], ["Ga", 0.2484, 0.7543, 0.0891], ["Al", 0.4931, 0.0035, 0.0883], ["Ga", 0.7485, 0.2495, 0.0889], ["Al", 0.5006, 0.5042, 0.088], ["Ga", 0.7518, 0.746, 0.0911], ["As", 0.1284, 0.376, 0.042], ["As", 0.3651, 0.1278, 0.0397], ["As", 0.1218, 0.883, 0.0449], ["As", 0.3821, 0.6424, 0.0437], ["As", 0.6173, 0.3704, 0.0423], ["As", 0.8865, 0.1458, 0.0434], ["As", 0.6225, 0.8707, 0.0487], ["As", 0.8793, 0.6291, 0.0448], ["Al", 0.0188, 0.2802, 0.9833], ["Ga", 0.2003, 0.0369, 0.9969], ["Al", 0.9863, 0.7724, 0.0001], ["Ga", 0.2794, 0.4873, 0.0059], ["Al", 0.4761, 0.266, 0.9938], ["Ga", 0.7698, 0.9906, 0.0158], ["Al", 0.5028, 0.772, 0.9948], ["Ga", 0.7787, 0.4732, 0.0074], ["O", 0.2093, 0.8805, 0.6877], ["O", 0.0667, 0.7143, 0.9596], ["N", 0.4798, 0.5086, 0.4977], ["O", 0.7997, 0.6824, 0.6557], ["Al", 0.801, 0.9681, 0.7337], ["O", 0.3391, 0.7719, 0.4871], ["O", 0.6404, 0.2483, 0.688], ["O", 0.9049, 0.5312, 0.8865], ["Al", 0.357, 0.4254, 0.5208], ["Al", 0.1935, 0.2101, 0.5206], ["Al", 0.3446, 0.8862, 0.5322], ["O", 0.9477, 0.9642, 0.8112], ["Al", 0.6303, 0.2911, 0.9057], ["O", 0.2194, 0.9883, 0.9375], ["Al", 0.1213, 0.584, 0.5336], ["O", 0.6022, 0.5353, 0.6557], ["N", 0.5092, 0.9948, 0.8047], ["Al", 0.4096, 0.2299, 0.6805], ["O", 0.2723, 0.5601, 0.5213], ["Al", 0.3469, 0.5082, 0.677], ["Al", 0.8199, 0.4794, 0.7517], ["O", 0.34, 0.6435, 0.7088], ["Al", 0.7398, 0.2518, 0.7365], ["Al", 0.9082, 0.758, 0.6207], ["O", 0.4486, 0.4645, 0.7338], ["Al", 0.7561, 0.3985, 0.5957], ["Al", 0.3513, 0.9091, 0.924], ["O", 0.9997, 0.6408, 0.6414], ["O", 0.2798, 0.3722, 0.8854], ["Al", 0.5494, 0.9066, 0.6016], ["O", 0.8747, 0.3692, 0.4614], ["Al", 0.0689, 0.4286, 0.7054], ["Al", 0.88, 0.7189, 0.7913], ["O", 0.4509, 0.9071, 0.9697], ["Al", 0.5515, 0.0256, 0.9475], ["Al", 0.9157, 0.2773, 0.6456], ["Al", 0.1388, 0.1992, 0.6525], ["Al", 0.7967, 0.1198, 0.8875], ["O", 0.1848, 0.4921, 0.6724], ["Al", 0.6481, 0.6874, 0.6521], ["O", 0.8935, 0.373, 0.9853], ["O", 0.3919, 0.5635, 0.8702], ["Al", 0.1338, 0.3211, 0.7931], ["O", 0.006, 0.6161, 0.8043], ["Al", 0.6641, 0.7349, 0.752], ["Al", 0.8972, 0.6685, 0.5233], ["O", 0.3945, 0.5744, 0.6266], ["O", 0.7023, 0.9938, 0.9563], ["Al", 0.5855, 0.4123, 0.6918], ["N", 0.0233, 0.2848, 0.6898], ["O", 0.8355, 0.3466, 0.7794], ["O", 0.4355, 0.3816, 0.5688], ["O", 0.0705, 0.2953, 0.5219], ["O", 0.613, 0.7647, 0.6065], ["O", 0.6439, 0.2107, 0.7795], ["O", 0.6552, 0.6048, 0.8783], ["O", 0.7545, 0.5042, 0.9487], ["Al", 0.9027, 0.0115, 0.6468], ["O", 0.9337, 0.5133, 0.7143], ["Al", 0.9353, 0.1116, 0.7991], ["Al", 0.0582, 0.8846, 0.5506], ["Al", 0.6164, 0.5589, 0.9325], ["O", 0.3722, 0.3704, 0.9764], ["Al", 0.4102, 0.6091, 0.7592], ["Al", 0.8195, 0.3919, 0.5106], ["N", 0.84, 0.4161, 0.6421], ["O", 0.6453, 0.9353, 0.5538], ["O", 0.4488, 0.2177, 0.7374], ["Al", 0.8025, 0.6581, 0.8858], ["O", 0.425, 0.8492, 0.6427], ["O", 0.2161, 0.705, 0.6369], ["Al", 0.5575, 0.0382, 0.525], ["O", 0.1626, 0.1233, 0.4732], ["O", 0.6186, 0.7764, 0.6981], ["Al", 0.3272, 0.4483, 0.8364], ["Al", 0.5786, 0.0221, 0.8551], ["O", 0.1535, 0.6263, 0.8757], ["O", 0.5506, 0.6643, 0.962], ["O", 0.6563, 0.2741, 0.6002], ["Al", 0.3888, 0.1255, 0.587], ["O", 0.8858, 0.8884, 0.9904], ["O", 0.8037, 0.7649, 0.9232], ["O", 0.4673, 0.1576, 0.6358], ["O", 0.2464, 0.0422, 0.6355], ["O", 0.6783, 0.3758, 0.8536], ["O", 0.1184, 0.4393, 0.7572], ["O", 0.633, 0.1588, 0.8752], ["O", 0.8579, 0.755, 0.8442], ["Al", 0.5742, 0.3056, 0.5518], ["Al", 0.4268, 0.3415, 0.7708], ["O", 0.5768, 0.7004, 0.5278], ["Al", 0.0316, 0.5442, 0.8548], ["Al", 0.078, 0.0651, 0.9178], ["Al", 0.575, 0.9288, 0.6899], ["O", 0.4438, 0.9679, 0.4946], ["Al", 0.454, 0.8467, 0.8014], ["O", 0.448, 0.382, 0.6615], ["Al", 0.3382, 0.9574, 0.67], ["Al", 0.5645, 0.4836, 0.8585], ["O", 0.4313, 0.9764, 0.5734], ["N", 0.9948, 0.903, 0.6126], ["O", 0.0644, 0.189, 0.7765], ["Al", 0.6325, 0.5615, 0.5136], ["Al", 0.3605, 0.7247, 0.6157], ["N", 0.5326, 0.4242, 0.9141], ["Al", 0.5393, 0.0889, 0.7593], ["O", 0.2884, 0.3286, 0.7983], ["O", 0.2617, 0.1827, 0.5674], ["Al", 0.0034, 0.1612, 0.7233], ["O", 0.3323, 0.805, 0.829], ["O", 0.6318, 0.4771, 0.5728], ["O", 0.4404, 0.9946, 0.7083], ["O", 0.5081, 0.1675, 0.5488], ["O", 0.0441, 0.7256, 0.5427], ["Al", 0.8716, 0.9129, 0.855], ["O", 0.8713, 0.3559, 0.5607], ["O", 0.1196, 0.1634, 0.8789], ["N", 0.1029, 0.4916, 0.5796], ["O", 0.2818, 0.5741, 0.7961], ["O", 0.8306, 0.7326, 0.5729], ["Al", 0.3712, 0.4457, 0.9245], ["N", 0.8594, 0.1201, 0.7446], ["O", 0.2639, 0.5451, 0.9497], ["O", 0.8492, 0.1809, 0.8382], ["O", 0.0326, 0.3493, 0.9284], ["O", 0.26, 0.2413, 0.6807], ["O", 0.0095, 0.5637, 0.4937], ["O", 0.6471, 0.599, 0.4555], ["Al", 0.2105, 0.7266, 0.6942], ["Al", 0.3021, 0.6907, 0.8618], ["Al", 0.5042, 0.471, 0.6099], ["O", 0.297, 0.7662, 0.9127], ["O", 0.7883, 0.2667, 0.9169], ["O", 0.0439, 0.0657, 0.6749], ["O", 0.0403, 0.2451, 0.6111], ["Al", 0.1236, 0.9482, 0.6458], ["Al", 0.0311, 0.3526, 0.5692], ["Al", 0.1355, 0.5906, 0.7725], ["Al", 0.7402, 0.2792, 0.8184], ["O", 0.8457, 0.9202, 0.6843], ["O", 0.5432, 0.1825, 0.9535], ["Al", 0.6966, 0.7866, 0.5476], ["O", 0.6218, 0.9968, 0.6412], ["O", 0.4763, 0.4254, 0.8155], ["O", 0.3016, 0.3031, 0.4924], ["O", 0.7939, 0.7682, 0.4977], ["O", 0.8225, 0.1458, 0.6412], ["O", 0.6502, 0.0079, 0.7294], ["Al", 0.8826, 0.554, 0.663], ["O", 0.6968, 0.4184, 0.7283], ["N", 0.5194, 0.7171, 0.7762], ["Al", 0.1825, 0.6665, 0.9313], ["O", 0.728, 0.9711, 0.8633], ["O", 0.4791, 0.9818, 0.8984], ["Al", 0.6465, 0.16, 0.6399], ["O", 0.9894, 0.9633, 0.5104], ["O", 0.6181, 0.094, 0.4742], ["O", 0.0824, 0.1388, 0.9699], ["O", 0.6809, 0.3143, 0.5083], ["Al", 0.1309, 0.5732, 0.6254], ["Al", 0.1335, 0.3108, 0.8879], ["Al", 0.8735, 0.4028, 0.9286], ["N", 0.9224, 0.0031, 0.9046], ["O", 0.7897, 0.5437, 0.5196], ["Al", 0.8274, 0.9056, 0.9392], ["O", 0.3773, 0.7488, 0.5627], ["O", 0.7914, 0.8304, 0.7632], ["O", 0.7728, 0.6186, 0.7695], ["Al", 0.4114, 0.6572, 0.5173], ["O", 0.1151, 0.69, 0.7333], ["O", 0.0861, 0.3972, 0.8409], ["O", 0.2049, 0.919, 0.5487]]}, "definitions": "The barrier for holes is the channel's valence edge less the insulator's, and that for electrons is the insulator's conduction edge less the channel's. By our own rule, the glass's valence edge passes over one filled level for every 20 anions, which in oxides usually puts it 0.2 to 0.7 eV under the highest, and with nitrogen can put it further. Its conduction edge passes over up to as many empty levels that are spread over fewer than ten atoms.", "run_times": ["r²SCAN and HSE06 on the channel's crystal in our DFT code (8 atoms): 41 s on 16 vCPUs (AMD EPYC).", "melt, quench and vibrations of the glass with PET-MAD, 6 runs (124 atoms): 1,336 to 3,092 s each on 4 vCPUs (AMD EPYC, Intel Xeon).", "r²SCAN relaxation of the glass in our DFT code, 6 runs (124 atoms): 96 to 401 s each on 16 vCPUs (AMD EPYC, Intel Xeon).", "levels of the glass in our DFT code, once with HSE06 and twice with dielectric-dependent PBE0, 6 runs (124 atoms): 102 to 258 s each on 16 vCPUs (AMD EPYC, Intel Xeon).", "melt and quench of the insulator on the channel with PET-MAD, 10 runs (260 atoms): 708 to 3,206 s each on 16 vCPUs (AMD EPYC, Intel Xeon).", "r²SCAN relaxation of the stack in our DFT code, 10 runs (260 atoms): 185 to 437 s each on 16 vCPUs (AMD EPYC, Intel Xeon)."]}